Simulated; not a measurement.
{"formula": "BaMn2Se3", "space_group": "Cmcm", "property": "effective masses", "method": {"name": "r²SCAN+rVV10 without spin–orbit coupling or phonons, as the bare bands' conductivity masses, averaged over each edge's carriers at 300 K", "program": "The DFT code and BoltzTraP2 26.3.1", "known_error": "We have no test on magnets, whose masses depend strongly on the functional."}, "notes": ["A carrier's mass is the harmonic mean over directions.", "The distance to the next band is the least at one k-point, among the states within 0.1 eV of the edge.", "The moments are held in their order, which a real crystal may have lost at 300 K. Another order, even of nearly the same energy, can halve or double a heavy mass.", "Values are capped at 50 mₑ. A heavier mass is only rough, and the interpolation's noise can make it far too light.", "The remaining notes are on the crystal's structure and ground state.", "Without a U, the gap in r²SCAN+rVV10 of a compound with moments on an open d shell can be several times too narrow.", "r²SCAN+rVV10 can choose the wrong magnetic order, or give one to a crystal that really has none."], "values": {"electron_mass_mₑ": 0.82, "electron_masses_by_direction_mₑ": {"along a": 0.52, "along c": 1.1, "along b": 1.2}, "electron_density_of_states_mass_mₑ": 0.81, "effective_density_of_conduction_states_at_300_K_per_cm3": 1.8e+19, "distance_to_the_next_conduction_band_of_its_spin_eV": 0.31, "hole_mass_mₑ": 0.92, "hole_masses_by_direction_mₑ": {"along c": 0.32, "along a": 9.1, "along b": "over 50"}, "hole_density_of_states_mass_mₑ": 4.0, "effective_density_of_valence_states_at_300_K_per_cm3": 2e+20, "distance_to_the_next_valence_band_of_its_spin_eV": 0.01}, "structure": {"cell": {"a": 4.179, "b": 14.121, "c": 10.056}, "sites": [["Ba", "4c", 0, 0.2489, 0.25], ["Mn", "4a", 0, 0, 0], ["Mn", "4c", 0, 0.5276, 0.25], ["Se", "4c", 0, 0.9291, 0.25], ["Se", "8f", 0, 0.3706, 0.5515]], "relaxed_in": "r²SCAN+rVV10", "starting_structure": "a calculated one from the Open Quantum Materials Database"}, "ground_state": {"method": "r²SCAN+rVV10", "program": "dft", "energy_above_hull_meV_per_atom": 26, "magnetic_order": "antiferromagnetic"}, "notes_on_the_results": {"notes": ["Holes: 0.32 mₑ along c, 9.11 along a and over 100 along b, with a harmonic mean of 0.92. Their density-of-states mass, with all bands and valleys, is 3.95 mₑ. At the edge's own wavevector, the next band of its spin lies 0.35 eV lower. Among the states within 0.1 eV of the edge, that vertical distance falls to about 0.01 eV.", "The magnetic cell is twice as large as the crystal's primitive cell. That folds the bands, so the next band can be the same one, brought from another wavevector."]}, "run_times": {"this_property": ["r²SCAN+rVV10 single point with band energies, 7 runs (24 atoms, 72 k-points, spin-polarised): from 19 s (bands at 1 k-point) to 5.1 min (bands at 320 k-points) on 16 vCPUs (AMD EPYC), summing to 19 min.", "BoltzTraP2, band interpolation and Boltzmann transport (24 atoms, 14 bands, 634 irreducible k-points): 13 s on 4 vCPUs (AMD EPYC).", "Together these used 5.0 vCPU-hours."]}}